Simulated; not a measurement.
{"formula": "Sr2YBiCu2O7", "space_group": "Ima2", "property": "band gap and magnetic moments under pressure", "method": {"name": "r²SCAN, from cells of slightly less and more volume with the shape and atoms relaxed, at 0 K", "program": "dft", "known_error": "In our tests of r²SCAN on nine mostly stiff crystals without moments, the gap's dE/d ln V was on average 1.0 eV from the measured one and its dE/dP 7 meV per GPa, though a soft crystal's error per GPa can be many times that, and those tests say nothing of a magnet's slopes."}, "notes": ["The slopes leave out spin–orbit coupling, which can change them.", "The remaining notes are on the crystal's structure and ground state.", "r²SCAN binds monovalent Cu in oxides too weakly against divalent Cu and the metal, by about 0.1 eV for each Cu atom in our test against measurement. So it makes Cu₂O unstable against CuO and Cu, though the real one is stable.", "r²SCAN can choose the wrong magnetic order, or give one to a crystal that really has none."], "caution": "Some of these results are doubtful; see the notes after them.", "structure": {"cell": {"a": 24.893, "b": 5.384, "c": 5.352}, "sites": [["Sr", "8c", 0.1388, 0.0066, 0], ["Y", "4a", 0, 0, 0.0052], ["Bi", "4b", 0.25, 0.0093, 0.5217], ["Cu", "8c", 0.0662, 0.5004, 0.0047], ["O", "4b", 0.25, 0.1014, 0.9205], ["O", "8c", 0.0587, 0.7499, 0.255], ["O", "8c", 0.0582, 0.25, 0.2549], ["O", "8c", 0.1594, 0.4902, 1.0107]], "relaxed_in": "r²SCAN", "starting_structure": "a calculated one from the Materials Project"}, "values": {"gap_slope_with_pressure_meV_per_GPa": null, "gap_slope_with_log_volume_eV": null, "least_direct_gap_slope_with_log_volume_eV": -1.69, "log_moment_slope_with_log_volume": 0.36, "hydrostatic_bulk_modulus_GPa": 111}, "ground_state": {"method": "r²SCAN", "program": "dft", "energy_above_hull_meV_per_atom": 28, "band_gap_eV": 0.49, "band_gap_with_spin_orbit_eV": 0.47, "magnetic_order": "antiferromagnetic"}, "notes_on_the_results": {"notes": ["With 2% less and more volume (steps of 0.02 in ln V), and the shape and atoms relaxed, in the same magnetic order, the pressure changes by +2.37 and −2.06 GPa, which is a bulk modulus of 111 GPa. Each 1% of volume changes a by 0.48%, b by 0.26% and c by 0.26%.", "The r²SCAN gap changes by +1 meV when squeezed and by +20 meV when stretched. Those make no single slope. The squeezed side alone gives a dE/d ln V of −0.06 eV and the stretched side 1.01, and neither counts as a result.", "The least direct gap changes by +35 meV when squeezed and by −32 meV when stretched, so its dE/d ln V is −1.69 eV and its dE/dP is 15.2 meV per GPa.", "The integral of the spin density's size, which is 0.11 μB per atom, changes by −0.58% when squeezed and by +0.86% when stretched, so d ln m/d ln V is 0.36.", "The remaining notes are on the crystal's structure and ground state.", "Without a U, the gap in r²SCAN of a compound with moments on an open d shell can be several times too narrow."]}, "run_times": {"this_property": ["r²SCAN relaxation in a fixed cell, 6 runs (26 atoms, 100 k-points, spin-polarised): from 99 s (7 steps) to 3.2 min (6 steps) on 16 vCPUs, summing to 14 min.", "r²SCAN single point with band energies, 3 runs (26 atoms, 100 k-points, bands at 43 k-points, spin-polarised): 41 s to 1.9 min each on 16 vCPUs, summing to 4.0 min.", "Together these used 4.9 vCPU-hours."]}}